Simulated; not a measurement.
{"formula": "OsTe2", "space_group": "Pa-3", "property": "relaxed structure and ground state", "method": {"name": "r²SCAN", "program": "ABINIT 10.8.3", "in_general": "The crystal is relaxed with density functional theory in ABINIT, a plane-wave PAW code, using r²SCAN, a meta-GGA functional, with spin. DFT starts from a learned potential's guess (PET-MAD or PET-OMat) where that lies near the starting structure, and from the starting structure too where the guess goes far. A few collinear magnetic orders are tried wherever a moment survives, and the relaxation keeps the starting symmetry unless such an order lowers it. All this is at 0 K, for perfectly ordered crystals, without zero-point energy, spin–orbit coupling, a Hubbard U or long-range dispersion forces. ABINIT's PAW files are the JTH set, which was made with PBE."}, "structure": {"cell": {"a": 6.465}, "sites": [["Os", "4a", 0, 0, 0], ["Te", "8c", 0.3729, 0.3729, 0.3729]], "relaxed_in": "r²SCAN", "starting_structure": "a measured one from the Crystallography Open Database", "before_relaxation": {"space_group": "Pa-3", "cell": {"a": 6.397}, "sites": [["Os", "4a", 0, 0, 0], ["Te", "8c", 0.3729, 0.3729, 0.3729]]}}, "values": {"volume_Å3_per_atom": 22.51, "density_g_per_cm3": 10.95, "formation_energy_eV_per_atom": -0.102, "band_gap_eV": 0.0, "magnetic_order": "none"}, "measured": ["Measured at an unlisted temperature: a = 6.397 Å (Stingl et al., Zeitschrift für Kristallographie 202, 163, 1992; COD 8104490). The relaxed volume is 3.2% larger. In the measured cell, the relaxed fractional coordinates put every atom within 0.01 Å of its measured place."], "notes_on_the_results": {"notes": ["Relaxed OsTe₂: space group Pa-3, 12 atoms in the primitive cell, 22.51 Å³ per atom, 10.95 g/cm³", "Neighbours: Os has 6 Te at 2.68 Å [OsTe₆ octahedron, angles 85 to 95°]. Te has 3 Os at 2.68 Å and 1 Te at 2.85 Å.", "Formation energy: −0.102 eV per atom, from hcp Os (space group P6_3/mmc) and trigonal Te (space group P3_121).", "Magnetism: no moments. No lower state came from starting with parallel spins.", "Band gap (r²SCAN): none, or under 0.05 eV, as the valence and conduction bands touch or nearly do. The density of states at the Fermi level, averaged over about 0.1 eV, is under 0.02 per eV per atom."]}, "run_times": {"this_calculation": ["ABINIT, r²SCAN single point, 4 runs (12 atoms): from 78 s (5×5×5 k-mesh, light settings) to 3.9 min (5×5×5 k-mesh, spin-polarised, light settings) on 16 vCPUs (AMD EPYC), summing to 10 min.", "The learned potential PET-OMat, finite-difference Hessian to precondition DFT's relaxation (12 atoms): 7 s on 4 vCPUs (Intel Xeon).", "ABINIT, r²SCAN relaxation (12 atoms, 5×5×5 k-mesh, 2 steps): 3.0 min on 16 vCPUs (AMD EPYC).", "ABINIT, r²SCAN single point with band energies (12 atoms, 250 k-points, bands at 135 k-points): 5.1 min on 16 vCPUs (AMD EPYC).", "Together these used 4.9 vCPU-hours."]}}